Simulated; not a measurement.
{"material": "amorphous SiO₂/largely crystalline HfO₂ with an oxide layer of 75% Be and 25% In", "family": "dipole layers between amorphous silica and largely crystalline hafnia", "design": {"dopant": "In", "codopant": "Be", "share": 75}, "added_cations_1e14_per_cm2": {"Be": 5.44, "In": 1.81}, "method": "Learned potentials made this structure. NEP89 quenched the two films, and PET-MAD relaxed them, and then, with every mass set to 25 u, melted the middle of the stack at 5000 K, held it at 3200 K for 4.5 ps, cooled it to 1400 K in 9 ps and then to 100 K, and relaxed it. r²SCAN at 500 eV (PAW, Γ point, dipole correction) then relaxed it for up to 12 steps, towards 0.12 eV/Å. Atoms tagged 0 stayed where the potentials put them, and those tagged 2 moved as one body. The undoped stacks' and crystalline oxides' values were calculated beforehand in the DFT code, with the same PAW files. A threshold shift is the vacuum step of a blank, which is the same stack with a layer of HfO₂, less this stack's.", "check_against_measurements": "This method missed its check: for six elements, differences between mean shifts were 0.32 V off, where 0.25 was allowed and predicting no change gives 0.44. That supports a large change's direction, and not its size. The other quantities are unchecked. No measured shift was compared for Be. No measured shift was compared for In.", "limits": "There is no silicon channel, gate metal or fixed charge, and the layer was put at the interface by hand. The potentials have no explicit long-range electrostatics. PET-MAD's energies favour large dipoles more than r²SCAN's do, so it probably exaggerates differences between layers. The slab's free faces can set its gap. The melt's height is fixed by an assumed volume for each oxide, which the added thickness mostly repeats.", "note": "This is one small glass. Its step scatters from glass to glass by 0.6 to 1.2 V, depending on the layer, so only the mean of many is a prediction. A state's shares are as the DFT code divides it among the atoms, and another division would give other shares.", "zero_of_the_shifts": "The blank only adds HfO₂ to HfO₂, which should shift nothing, yet its vacuum step lies 0.26 ± 0.05 V from that of the stack with no layer, for an unknown cause. So the zero of these shifts is unsure by about that much, and those from the blank were mostly more negative than the measured ones.", "threshold_shift_of_all_cells_V": {"mean": 0.143, "standard_error": 0.076, "cells": 128, "mean_from_the_stack_with_no_layer": 0.407}, "r2SCAN": {"vacuum_step_hafnia_less_silica_eV": -2.129, "slab_gap_eV": 3.657, "highest_filled_state_shares": {"Si": 0.02, "O": 0.95, "Hf": 0.01, "Be": 0.02, "In": 0.0}, "lowest_empty_state_shares": {"Si": 0.02, "O": 0.5, "Hf": 0.1, "Be": 0.02, "In": 0.35}, "threshold_shift_V": 0.649, "largest_force_left_eV_per_angstrom": 0.075, "dopants": {"Be": {"effective_coordination_number": 2.92, "oxygen_bond_angstrom": 1.563, "share_of_its_oxygens_on_Si": 0.64, "share_of_its_oxygens_on_Hf": 0.36}, "In": {"effective_coordination_number": 4.32, "oxygen_bond_angstrom": 2.113, "share_of_its_oxygens_on_Si": 0.33, "share_of_its_oxygens_on_Hf": 0.67}}, "Si_O_Si_bridges": 41, "oxygens_on_one_Si": 14, "O_O_bonds": 0}, "structure_from_the_learned_potentials": {"cell_angstrom": [10.5, 10.5, 28.0], "elements": "Si O Si O O O O O O Si O O Si O O O Si O O O Si O O O Si O O O O O Si O Si Si Si Si Si Si O O O O O Si Si O O O Si O O Si O Si Si O O Si O Si O O O O Si O O O O O Si O O Hf O O O O O O O O Hf Hf O Hf O O Hf O O O O O O O O O Hf Hf Hf Hf Hf Hf Hf O Hf O O O O O Hf Hf Hf Hf O O O Hf O O O Hf O O O Hf O O O O O Hf Hf O O O O Hf O Hf O O Be In O O O In Be O Be O O O Be Be O O Be", "tags": "00101001100001000111111100000101000011100011011011010110011001000110111021122122111211212121211222121211122111121121221122221122221212211212122111111111111111111", "positions_angstrom": [[4.132, 8.754, 6.056], [2.688, 8.373, 5.355], [0.564, 9.787, 11.761], [7.721, 10.191, 6.418], [8.054, 7.487, 12.714], [3.812, 10.216, 6.664], [1.936, 1.716, 6.175], [5.234, 1.798, 10.149], [2.094, 9.311, 11.841], [5.612, 3.394, 6.768], [0.353, 2.418, 8.265], [10.269, 0.332, 6.771], [8.254, 7.881, 8.592], [9.638, 2.988, 10.397], [8.756, 3.938, 8.027], [3.432, 5.638, 8.475], [9.342, 2.672, 8.858], [2.835, 2.084, 11.059], [1.843, 6.84, 12.771], [6.906, 3.905, 10.76], [3.555, 8.901, 11.234], [4.306, 4.172, 10.629], [8.592, 1.162, 11.773], [1.318, 6.413, 10.04], [0.407, 1.832, 6.726], [3.043, 1.366, 8.444], [9.001, 9.326, 8.575], [4.945, 4.82, 6.345], [0.233, 7.231, 5.676], [10.105, 8.578, 11.297], [9.237, 6.753, 6.115], [3.485, 7.72, 10.11], [8.638, 3.799, 6.4], [2.546, 6.866, 9.1], [3.883, 5.871, 6.92], [1.753, 7.31, 6.202], [1.25, 5.948, 11.588], [7.712, 1.322, 13.087], [3.922, 10.193, 10.341], [9.83, 2.774, 5.899], [2.514, 5.866, 6.024], [5.71, 3.415, 8.373], [0.228, 2.35, 12.816], [3.189, 3.564, 11.692], [7.04, 8.724, 6.198], [6.746, 2.648, 13.023], [3.786, 3.603, 13.18], [8.46, 1.379, 8.38], [5.566, 3.376, 9.976], [0.374, 0.582, 10.807], [4.424, 7.41, 6.945], [9.048, 7.383, 11.48], [5.634, 8.903, 5.394], [7.091, 4.131, 12.384], [10.055, 1.846, 11.466], [9.16, 6.843, 7.738], [8.917, 5.226, 5.687], [3.709, 1.234, 9.968], [8.178, 7.288, 10.097], [3.354, 1.25, 6.876], [6.888, 8.104, 7.72], [10.062, 6.049, 11.849], [7.098, 3.296, 6.103], [4.581, 2.198, 6.364], [8.854, 0.055, 7.53], [1.157, 0.834, 15.096], [6.815, 0.003, 13.258], [1.863, 7.658, 7.822], [8.454, 4.534, 13.08], [5.909, 5.219, 12.828], [2.75, 0.8, 15.583], [8.114, 7.74, 5.452], [8.754, 1.289, 22.591], [5.564, 10.232, 14.721], [7.62, 4.746, 18.91], [5.945, 1.286, 22.641], [8.755, 4.791, 22.589], [7.548, 8.229, 18.97], [1.015, 3.037, 20.83], [3.511, 8.287, 22.592], [10.092, 8.314, 18.791], [6.438, 1.413, 15.502], [0.907, 8.266, 17.146], [10.05, 10.036, 22.218], [2.285, 8.368, 18.86], [3.706, 9.972, 18.489], [3.506, 1.294, 22.587], [0.166, 3.066, 16.869], [7.383, 1.288, 21.118], [5.606, 4.474, 15.204], [3.546, 6.536, 20.632], [2.121, 6.52, 16.968], [8.761, 8.289, 22.592], [7.497, 9.956, 17.142], [10.031, 6.894, 16.783], [3.502, 4.791, 22.593], [5.944, 4.787, 22.642], [3.54, 3.044, 20.632], [3.593, 2.855, 18.51], [4.8, 6.538, 22.218], [3.457, 6.579, 18.463], [2.134, 4.789, 21.116], [6.283, 1.287, 17.533], [6.307, 8.192, 17.232], [8.912, 6.586, 18.473], [6.266, 3.038, 20.829], [10.052, 6.538, 22.214], [10.326, 10.079, 16.986], [5.366, 3.236, 17.747], [5.06, 10.145, 16.842], [7.6, 1.324, 19.011], [8.792, 3.036, 20.635], [9.084, 3.224, 18.507], [6.413, 4.775, 16.882], [7.382, 4.788, 21.118], [0.876, 1.277, 17.355], [8.794, 10.036, 20.634], [0.696, 4.788, 22.639], [0.245, 5.649, 14.429], [8.942, 10.003, 18.542], [0.695, 1.287, 22.645], [5.952, 8.289, 22.644], [6.269, 10.037, 20.826], [4.795, 3.038, 22.216], [4.801, 8.307, 18.607], [4.771, 1.144, 18.89], [6.27, 6.539, 20.831], [4.802, 10.036, 22.216], [1.019, 10.038, 20.83], [3.545, 10.034, 20.635], [10.154, 4.926, 18.499], [8.795, 6.539, 20.632], [8.781, 1.553, 14.387], [2.138, 8.289, 21.118], [2.131, 1.288, 21.119], [2.23, 1.279, 18.945], [2.774, 4.676, 18.894], [1.021, 6.54, 20.824], [10.018, 1.365, 18.78], [10.046, 3.036, 22.218], [2.898, 2.11, 16.568], [7.387, 8.288, 21.119], [0.702, 8.286, 22.641], [7.515, 6.554, 16.922], [9.716, 5.288, 13.301], [0.557, 5.092, 16.438], [3.735, 0.421, 14.42], [4.627, 8.566, 12.416], [7.884, 2.992, 16.797], [6.083, 7.304, 13.143], [4.944, 4.313, 13.837], [1.086, 8.337, 15.005], [10.424, 1.323, 13.9], [5.058, 6.157, 17.427], [2.454, 10.138, 16.797], [0.078, 10.227, 13.275], [1.112, 6.992, 14.103], [0.778, 9.734, 14.526], [5.931, 8.263, 15.099], [1.819, 4.444, 11.609], [7.831, 2.138, 15.467]]}, "structure_after_r2SCAN": {"cell_angstrom": [10.5, 10.5, 28.0], "elements": "Si O Si O O O O O O Si O O Si O O O Si O O O Si O O O Si O O O O O Si O Si Si Si Si Si Si O O O O O Si Si O O O Si O O Si O Si Si O O Si O Si O O O O Si O O O O O Si O O Hf O O O O O O O O Hf Hf O Hf O O Hf O O O O O O O O O Hf Hf Hf Hf Hf Hf Hf O Hf O O O O O Hf Hf Hf Hf O O O Hf O O O Hf O O O Hf O O O O O Hf Hf O O O O Hf O Hf O O Be In O O O In Be O Be O O O Be Be O O Be", "tags": "00101001100001000111111100000101000011100011011011010110011001000110111021122122111211212121211222121211122111121121221122221122221212211212122111111111111111111", "positions_angstrom": [[4.132, 8.754, 6.056], [2.688, 8.373, 5.355], [0.21, 9.551, 11.68], [7.721, 10.191, 6.418], [7.762, 7.231, 12.61], [3.812, 10.216, 6.664], [1.936, 1.716, 6.175], [5.094, 1.719, 10.144], [1.774, 9.171, 11.769], [5.612, 3.394, 6.768], [0.353, 2.418, 8.265], [10.269, 0.332, 6.771], [8.254, 7.881, 8.592], [9.46, 2.852, 10.437], [8.756, 3.938, 8.027], [3.432, 5.638, 8.475], [9.342, 2.672, 8.858], [2.592, 1.922, 10.992], [1.469, 6.598, 12.751], [6.667, 3.845, 10.756], [3.29, 8.843, 11.285], [4.036, 4.028, 10.537], [8.106, 1.0, 11.654], [1.271, 6.384, 9.994], [0.407, 1.832, 6.726], [3.043, 1.366, 8.444], [9.001, 9.326, 8.575], [4.945, 4.82, 6.345], [0.233, 7.231, 5.676], [9.894, 8.269, 11.166], [9.237, 6.753, 6.115], [3.442, 7.662, 10.181], [8.638, 3.799, 6.4], [2.546, 6.866, 9.1], [3.883, 5.871, 6.92], [1.753, 7.31, 6.202], [0.98, 5.787, 11.465], [7.137, 1.043, 12.927], [3.749, 10.12, 10.431], [9.83, 2.774, 5.899], [2.514, 5.866, 6.024], [5.71, 3.415, 8.373], [-0.294, 2.023, 12.894], [2.868, 3.429, 11.554], [7.04, 8.724, 6.198], [6.272, 2.44, 12.929], [3.351, 3.472, 13.066], [8.46, 1.379, 8.38], [5.371, 3.304, 9.934], [-0.031, 0.382, 10.798], [4.424, 7.41, 6.945], [8.782, 7.132, 11.391], [5.634, 8.903, 5.394], [6.746, 3.92, 12.38], [9.622, 1.618, 11.47], [9.16, 6.843, 7.738], [8.917, 5.226, 5.687], [3.582, 1.141, 9.973], [7.947, 7.167, 10.003], [3.354, 1.25, 6.876], [6.888, 8.104, 7.72], [9.77, 5.771, 11.683], [7.098, 3.296, 6.103], [4.581, 2.198, 6.364], [8.854, 0.055, 7.53], [0.378, 0.358, 15.062], [6.173, -0.234, 13.03], [1.863, 7.658, 7.822], [8.121, 4.256, 13.056], [5.564, 5.002, 12.836], [1.989, 0.308, 15.512], [8.114, 7.74, 5.452], [7.856, 0.711, 22.466], [4.84, 9.772, 14.422], [6.773, 4.182, 18.808], [5.047, 0.709, 22.517], [7.857, 4.213, 22.464], [6.69, 7.698, 18.854], [0.117, 2.46, 20.705], [2.612, 7.71, 22.468], [9.239, 7.744, 18.668], [5.699, 0.883, 15.341], [0.067, 7.704, 17.031], [9.151, 9.458, 22.093], [1.436, 7.812, 18.733], [2.891, 9.412, 18.36], [2.607, 0.716, 22.462], [-0.633, 2.54, 16.784], [6.484, 0.71, 20.994], [5.134, 3.951, 15.093], [2.648, 5.959, 20.508], [1.32, 5.996, 16.827], [7.863, 7.712, 22.467], [6.707, 9.426, 17.016], [9.225, 6.303, 16.645], [2.604, 4.213, 22.468], [5.046, 4.209, 22.518], [2.642, 2.467, 20.508], [2.769, 2.302, 18.4], [3.901, 5.96, 22.093], [2.622, 6.019, 18.334], [1.236, 4.211, 20.992], [5.451, 0.736, 17.372], [5.508, 7.71, 17.096], [8.083, 6.036, 18.351], [5.367, 2.46, 20.704], [9.154, 5.96, 22.089], [9.519, 9.526, 16.891], [4.525, 2.673, 17.61], [4.261, 9.596, 16.668], [6.726, 0.732, 18.898], [7.893, 2.459, 20.51], [8.267, 2.673, 18.406], [5.622, 4.246, 16.864], [6.484, 4.21, 20.993], [0.055, 0.735, 17.258], [7.896, 9.459, 20.509], [-0.203, 4.211, 22.515], [-0.123, 5.222, 14.292], [8.107, 9.464, 18.43], [-0.203, 0.709, 22.521], [5.053, 7.712, 22.519], [5.37, 9.459, 20.701], [3.896, 2.46, 22.091], [3.965, 7.745, 18.448], [3.937, 0.579, 18.754], [5.372, 5.962, 20.707], [3.904, 9.458, 22.092], [0.12, 9.461, 20.705], [2.647, 9.457, 20.51], [9.311, 4.381, 18.398], [7.897, 5.962, 20.507], [8.124, 1.137, 14.303], [1.239, 7.711, 20.994], [1.233, 0.711, 20.994], [1.386, 0.724, 18.842], [1.916, 4.118, 18.768], [0.123, 5.962, 20.699], [9.172, 0.815, 18.67], [9.147, 2.459, 22.094], [2.09, 1.617, 16.492], [6.489, 7.71, 20.995], [-0.196, 7.709, 22.516], [6.687, 6.044, 16.84], [9.432, 4.92, 13.115], [-0.196, 4.539, 16.275], [2.974, -0.001, 14.333], [4.25, 8.479, 12.576], [7.087, 2.409, 16.73], [5.795, 7.052, 13.056], [4.549, 4.043, 13.725], [0.362, 7.901, 14.922], [9.786, 0.935, 13.874], [4.192, 5.571, 17.282], [1.666, 9.637, 16.693], [-0.479, 9.856, 13.142], [0.659, 6.591, 14.055], [0.03, 9.286, 14.446], [5.397, 7.877, 14.954], [1.478, 4.26, 11.41], [7.072, 1.634, 15.362]]}, "run_times": ["melt and quench of 2 cells with the learned potential PET-MAD, 64 runs (161 atoms): 4,097 to 6,039 s each on 4 vCPUs (AMD EPYC).", "r²SCAN relaxation, 128 runs (161 atoms): 120 to 942 s each on 16 vCPUs (AMD EPYC, Intel Xeon).", "HSE06 single point, 4 runs (161 atoms): 430 to 622 s each on 16 vCPUs (AMD EPYC)."]}